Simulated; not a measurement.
{"formula": "V3O5", "space_group": "P2/c", "property": "surface energy and band edges", "of": {"face": "(0 0 1)", "terminations": ["2 O, with 2 V at 0.29 Å, O at 0.67 Å, O at 0.75 Å, 2 V at 0.90 Å, O at 1.04 Å, O at 1.12 Å, 2 V at 1.50 Å, 2 O at 1.79 Å, 2 O at 2.54 Å, 2 O at 3.29 Å, 2 V at 3.58 Å and 2 O at 4.00 Å beneath it as cut", "2 O, with 2 O at 0.75 Å and 2 V at 1.04 Å beneath it as cut"]}, "method": {"name": "r²SCAN+U (U = 1 eV on V) on a slab", "program": "dft", "known_error": "Magnets with a gap are untested, and on ten faces of other crystals ionisation energies were on average 0.8 eV too low in r²SCAN and 0.4 eV off in HSE06, and up to 1.7 and 1.1 too low. No slab in those tests had a U."}, "notes": ["The slab was started in the crystal's magnetic order, and no other was tried at the face.", "The moments are sizes, for each element's outermost atoms, however deep those lie. Each is within a sphere whose radius is about 0.4 of its atom's shortest bond, so a change in that bond at the face changes the value by that alone.", "The cut breaks 16.0 V–O (1.95 to 2.10 Å) bonds per nm², for the two new faces together.", "The slab's two sides differ, so its energy and stress are their means, and any pair of numbers is in the order of the terminations.", "The slab is bare and stoichiometric. A learned potential (PET-OMat) chose its cut and starting positions, from which r²SCAN+U relaxed it, with its middle held. A reconstruction may have been missed.", "The remaining notes are on the crystal's structure and ground state.", "In our tests on oxides, the gap in r²SCAN with a U missed measured ones by 0.5 eV on average, and was about as often too wide as too narrow.", "r²SCAN+U can choose the wrong magnetic order, or give one to a crystal that really has none."], "caution": "Some of these results are doubtful; see the notes after them.", "structure": {"cell": {"a": 9.862, "b": 5.083, "c": 6.96, "beta": 109.14}, "sites": [["V", "2a", 0, 0, 0], ["V", "2b", 0.5, 0.5, 0], ["V", "4g", 0.1301, 0.495, 0.4082], ["V", "4g", 0.3662, 0.0032, 0.0916], ["O", "2e", 0, 0.1853, 0.25], ["O", "2f", 0.5, 0.2951, 0.25], ["O", "4g", 0.0781, 0.3413, 0.6357], ["O", "4g", 0.1992, 0.15, 0.0345], ["O", "4g", 0.3142, 0.3404, 0.4777], ["O", "4g", 0.4181, 0.1509, 0.863]], "relaxed_in": "r²SCAN+U (U = 1 eV on V)", "starting_structure": "a measured one from the Crystallography Open Database", "slab": {"atoms": 96, "thickness_A": 19.7, "surface_cell": {"a": 5.08, "b": 9.86, "gamma": 90.0}}}, "values": {"mean_surface_energy_J_per_m2": 1.24, "ionisation_energy_eV": [4.75, 5.56], "electron_affinity_eV": [4.18, 5.0], "mean_tensile_surface_stress_averaged_over_directions_N_per_m": 0.2, "outer_atoms_move_out_from_slab_middle_A": [{"O": -0.04}, {"O": -0.21}], "moment_within_spheres_of_topmost_atoms_μB": [{"V": 1.53}, {"V": 1.44}], "their_moment_within_spheres_in_the_crystal_μB": [{"V": {"least": 0.91, "greatest": 1.46}}, {"V": {"least": 0.91, "greatest": 1.46}}]}, "ground_state": {"method": "r²SCAN+U", "program": "dft", "energy_above_hull_meV_per_atom": 0, "magnetic_order": "ferromagnetic"}, "notes_on_the_results": {"notes": ["A calculation of the band edges in HSE06 failed.", "In the slab's middle, the orbitals that have a U started from the crystal's own filling. Near its faces they went on from a thinner slab's, which had started from that too. The free atoms were slightly shaken. Some or all of the outer V ions ended in another filling than the crystal's. The outer ions' other fillings weren't searched, and one may lie lower.", "Another cut of this face gives 1.23 J/m², as the mean of its two sides."]}, "run_times": {"this_property": ["The learned potential PET-OMat, first guess at the structure, which DFT may not use (32 atoms): 11 s on 4 vCPUs (AMD EPYC).", "The learned potential PET-OMat, screening and relaxations of candidate slabs, 4 runs: from 83 s (at most 96 atoms, 1 face) to 7.4 min (at most 96 atoms, 12 faces) on 16 vCPUs, summing to 15 min.", "r²SCAN+U single point, 19 runs (spin-polarised): from 21 s (32 atoms, 108 k-points) to 15 min (96 atoms, 30 k-points, cell with vacuum) on 16 vCPUs (AMD EPYC), summing to 86 min.", "r²SCAN+U single point, 3 runs (96 atoms, spin-polarised, cell with vacuum): from 7.2 min (66 k-points) to 19 min (88 k-points) on 32 vCPUs (AMD EPYC), summing to 38 min.", "r²SCAN+U relaxation in a fixed cell, 11 runs (spin-polarised): from 2.6 min (32 atoms, 108 k-points, 6 steps) to 8.8 min (64 atoms, 48 k-points, cell with vacuum, 5 steps) on 16 vCPUs (AMD EPYC), summing to 61 min.", "r²SCAN+U relaxation in a fixed cell, 2 runs (spin-polarised): 8.3 min (32 atoms, 660 k-points, 7 steps) and 12 min (96 atoms, 32 k-points, cell with vacuum, 9 steps) on 32 vCPUs (AMD EPYC).", "r²SCAN+U single point with band energies (96 atoms, 66 k-points, bands at 22 k-points, spin-polarised, cell with vacuum): 9.1 min on 32 vCPUs (AMD EPYC).", "r²SCAN+U single point with band energies, 3 runs (spin-polarised): from 9 s (32 atoms, 24 k-points, bands at 1 k-point) to 6.8 min (96 atoms, 18 k-points, bands at 22 k-points, cell with vacuum) on 16 vCPUs (AMD EPYC), summing to 7.3 min.", "HSE06 single point with band energies (32 atoms, 24 k-points, bands at 3 k-points, spin-polarised): 2.3 min on 16 vCPUs (AMD EPYC).", "HSE06 single point, unfinished, 2 runs (64 atoms, spin-polarised, cell with vacuum): 10 h (12 k-points) and 20 h (8 k-points) on 16 vCPUs (AMD EPYC).", "HSE06 single point, with its SCF unconverged (64 atoms, 8 k-points, spin-polarised, cell with vacuum): 14 min on 16 vCPUs (AMD EPYC).", "Together these used 566 vCPU-hours.", "These runs were for 6 cuts of its faces together."]}}